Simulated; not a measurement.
{"material": "Bi(0001) on CoSi(001) (FeSi structure)", "family": "metal films on silicides and a germanide", "design": {"metal": "Bi(0001)", "substrate": "CoSi(001)"}, "interface": "Bi(0001) on CoSi(001) (FeSi structure)", "metal_structure": "α-arsenic", "model": "A clean film on a clean face, at 0 K. It is strained to a common cell with at least six of its atoms to a layer, and never to a smaller one or a multiple of that, even where the two lattices match, so it usually meets the face at many different sites. The work of adhesion is the work to part them, or twice the metal's surface energy if that is less. The contact angle follows from it by the Young–Dupré equation.", "method": "r²SCAN+rVV10 with PAW at 450 eV, in the DFT code. The learned potential PET-MAD searched for the face's reconstruction and the film's placing, and DFT relaxed the lowest that it found, with the ceramic's lower half held and the film's outer layers rigid. There is no dipole correction. Each material's crystal and surface energy, and an insulator's band edges, were calculated once beforehand, and aren't among this design's timed runs.", "check_against_measurements": {"summary": "No measurement of wetting was found for these crystals, so the values are unchecked. On insulating oxides and halides, the same method's changes were 0.73 J/m² off, against 0.84 for predicting none.", "properties": {}}, "warnings": ["There is no spin–orbit coupling, which weakens the bonds of metallic bismuth, and lowers the conduction edge of a compound of lead or bismuth."], "caution": "Some of these results are doubtful; see the notes after them.", "work_of_adhesion_J_per_m2": 0.62, "work_to_part_J_per_m2": 1.09, "work_to_part_before_sides_relax_J_per_m2": 1.43, "work_to_part_by_PET_MAD_J_per_m2": 0.62, "given_back_as_sides_relax_J_per_m2": {"film": 0.28, "ceramic": 0.06}, "contact_angle_degrees": 0, "metal_surface_energy_J_per_m2": 0.31, "ceramic_surface_energy_mean_of_both_faces_J_per_m2": 2.4, "first_layer_above_highest_ceramic_atom_angstrom": 2.28, "first_layer_to_nearest_ceramic_atom": {"Bi–Co": {"least_angstrom": 2.56, "mean_angstrom": 2.68, "film_atoms": 6, "film_atoms_near_the_least": 5, "near_means_within_angstrom": 0.35}, "Bi–Si": {"least_angstrom": 2.86, "mean_angstrom": 3.12, "film_atoms": 6, "film_atoms_near_the_least": 4, "near_means_within_angstrom": 0.35}}, "in_the_top_angstrom_of_a_cell_of_the_bare_face": "2 Si and 2 Co", "area_angstrom2": 95.7, "film_principal_strains": [-0.0321, -0.0686], "angle_as_laid_between_film_shortest_in_plane_bond_and_face_shortest_repeat_degrees": 0.0, "k_mesh": [6, 1, 1], "crystals": ["CoSi is indexed in P213, with a = 4.376 Å, as DFT relaxed it. It started from the Crystallography Open Database's entry 1010036, which PET-MAD relaxed first.", "Bi is indexed in R-3m, with a = 4.521 Å, c = 12.034 Å, as DFT relaxed it. It started from the Crystallography Open Database's entry 9009658, which PET-MAD relaxed first."], "structure_relaxed_by_PET_MAD": {"cell_angstrom": [[4.376, 0.0, 0.0], [0.0, 21.878, 0.0], [0.0, 0.0, 31.271]], "elements": ["Co", "Co", "Co", "Co", "Co", "Si", "Si", "Si", "Si", "Si", "Si", "Si", "Si", "Si", "Si", "Co", "Co", "Co", "Co", "Co", "Co", "Co", "Co", "Co", "Co", "Si", "Si", "Si", "Si", "Si", "Si", "Si", "Si", "Si", "Si", "Co", "Co", "Co", "Co", "Co", "Co", "Co", "Co", "Co", "Co", "Si", "Si", "Si", "Si", "Si", "Si", "Si", "Si", "Si", "Si", "Co", "Co", "Co", "Co", "Co", "Co", "Co", "Co", "Co", "Co", "Si", "Si", "Si", "Si", "Si", "Si", "Si", "Si", "Si", "Si", "Co", "Co", "Co", "Co", "Co", "Bi", "Bi", "Bi", "Bi", "Bi", "Bi", "Bi", "Bi", "Bi", "Bi", "Bi", "Bi", "Bi", "Bi", "Bi", "Bi", "Bi", "Bi", "Bi", "Bi", "Bi", "Bi", "Bi", "Bi", "Bi", "Bi", "Bi", "Bi", "Bi", "Bi", "Bi", "Bi", "Bi", "Bi", "Bi", "Bi"], "positions_angstrom": [[3.882, 2.608, 5.547], [3.882, 6.984, 5.547], [3.882, 11.359, 5.547], [3.882, 15.735, 5.547], [3.882, 20.111, 5.547], [1.685, 1.8, 5.5], [1.685, 6.176, 5.5], [1.685, 10.552, 5.5], [1.685, 14.927, 5.5], [1.685, 19.303, 5.5], [3.946, 0.416, 6.126], [3.946, 4.792, 6.126], [3.946, 9.167, 6.126], [3.946, 13.543, 6.126], [3.946, 17.918, 6.126], [1.721, 3.952, 6.346], [1.721, 8.328, 6.346], [1.721, 12.703, 6.346], [1.721, 17.079, 6.346], [1.721, 21.454, 6.346], [2.627, 1.715, 7.622], [2.627, 6.091, 7.622], [2.627, 10.467, 7.622], [2.627, 14.842, 7.622], [2.627, 19.218, 7.622], [0.401, 2.591, 7.635], [0.401, 6.967, 7.635], [0.401, 11.342, 7.635], [0.401, 15.718, 7.635], [0.401, 20.094, 7.635], [2.598, 3.966, 8.458], [2.598, 8.342, 8.458], [2.598, 12.717, 8.458], [2.598, 17.093, 8.458], [2.598, 21.468, 8.458], [0.456, 0.456, 8.503], [0.456, 4.831, 8.503], [0.456, 9.207, 8.503], [0.456, 13.583, 8.503], [0.456, 17.958, 8.503], [3.91, 2.649, 9.756], [3.912, 7.028, 9.766], [3.919, 11.405, 9.768], [3.911, 15.775, 9.761], [3.918, 20.146, 9.775], [1.768, 1.767, 9.831], [1.765, 6.149, 9.83], [1.775, 10.521, 9.847], [1.772, 14.885, 9.826], [1.774, 19.27, 9.842], [3.995, 0.401, 10.662], [3.955, 4.771, 10.654], [3.993, 9.162, 10.664], [3.983, 13.512, 10.679], [3.975, 17.909, 10.667], [1.702, 3.892, 10.661], [1.736, 8.268, 10.676], [1.729, 12.639, 10.685], [1.727, 17.022, 10.664], [1.744, 21.392, 10.684], [2.659, 1.736, 11.916], [2.637, 6.106, 11.923], [2.675, 10.497, 11.942], [2.638, 14.852, 11.919], [2.652, 19.23, 11.958], [0.412, 2.58, 12.156], [0.42, 6.946, 12.151], [0.441, 11.35, 12.231], [0.384, 15.72, 12.051], [0.445, 20.084, 12.154], [2.605, 3.934, 12.785], [2.723, 8.33, 12.782], [2.656, 12.715, 12.844], [2.647, 17.053, 12.794], [2.722, 21.473, 12.811], [0.542, 0.407, 12.826], [0.437, 4.762, 12.819], [0.532, 9.132, 12.833], [0.485, 13.581, 12.842], [0.451, 17.881, 12.855], [5.338, 30.567, 15.39], [4.076, 26.63, 15.33], [5.376, 22.726, 15.362], [3.538, 19.162, 15.19], [5.259, 15.58, 15.024], [3.467, 34.114, 15.73], [3.141, 31.529, 17.284], [6.252, 28.054, 16.888], [3.22, 24.162, 16.911], [5.654, 20.275, 17.102], [3.077, 16.67, 16.901], [5.662, 35.34, 17.432], [5.551, 32.455, 20.147], [3.363, 28.808, 20.147], [5.551, 25.162, 20.147], [3.363, 21.515, 20.147], [5.551, 17.869, 20.147], [3.363, 14.223, 20.147], [5.551, 30.024, 21.76], [3.363, 26.377, 21.76], [5.551, 22.731, 21.76], [3.363, 19.084, 21.76], [5.551, 15.438, 21.76], [3.363, 33.67, 21.76], [3.363, 31.239, 24.158], [5.551, 27.593, 24.158], [3.363, 23.946, 24.158], [5.551, 20.3, 24.158], [3.363, 16.654, 24.158], [5.551, 34.886, 24.158], [5.551, 32.455, 25.771], [3.363, 28.808, 25.771], [5.551, 25.162, 25.771], [3.363, 21.515, 25.771], [5.551, 17.869, 25.771], [3.363, 14.223, 25.771]]}, "structure_relaxed_by_DFT": {"cell_angstrom": [[4.376, 0.0, 0.0], [0.0, 21.878, 0.0], [0.0, 0.0, 31.271]], "elements": ["Co", "Co", "Co", "Co", "Co", "Si", "Si", "Si", "Si", "Si", "Si", "Si", "Si", "Si", "Si", "Co", "Co", "Co", "Co", "Co", "Co", "Co", "Co", "Co", "Co", "Si", "Si", "Si", "Si", "Si", "Si", "Si", "Si", "Si", "Si", "Co", "Co", "Co", "Co", "Co", "Co", "Co", "Co", "Co", "Co", "Si", "Si", "Si", "Si", "Si", "Si", "Si", "Si", "Si", "Si", "Co", "Co", "Co", "Co", "Co", "Co", "Co", "Co", "Co", "Co", "Si", "Si", "Si", "Si", "Si", "Si", "Si", "Si", "Si", "Si", "Co", "Co", "Co", "Co", "Co", "Bi", "Bi", "Bi", "Bi", "Bi", "Bi", "Bi", "Bi", "Bi", "Bi", "Bi", "Bi", "Bi", "Bi", "Bi", "Bi", "Bi", "Bi", "Bi", "Bi", "Bi", "Bi", "Bi", "Bi", "Bi", "Bi", "Bi", "Bi", "Bi", "Bi", "Bi", "Bi", "Bi", "Bi", "Bi", "Bi"], "positions_angstrom": [[3.882, 2.608, 5.547], [3.882, 6.984, 5.547], [3.882, 11.359, 5.547], [3.882, 15.735, 5.547], [3.882, 20.111, 5.547], [1.685, 1.8, 5.5], [1.685, 6.176, 5.5], [1.685, 10.552, 5.5], [1.685, 14.927, 5.5], [1.685, 19.303, 5.5], [3.946, 0.416, 6.126], [3.946, 4.792, 6.126], [3.946, 9.167, 6.126], [3.946, 13.543, 6.126], [3.946, 17.918, 6.126], [1.721, 3.952, 6.346], [1.721, 8.328, 6.346], [1.721, 12.703, 6.346], [1.721, 17.079, 6.346], [1.721, 21.454, 6.346], [2.627, 1.715, 7.622], [2.627, 6.091, 7.622], [2.627, 10.467, 7.622], [2.627, 14.842, 7.622], [2.627, 19.218, 7.622], [0.401, 2.591, 7.635], [0.401, 6.967, 7.635], [0.401, 11.342, 7.635], [0.401, 15.718, 7.635], [0.401, 20.094, 7.635], [2.598, 3.966, 8.458], [2.598, 8.342, 8.458], [2.598, 12.717, 8.458], [2.598, 17.093, 8.458], [2.598, 21.468, 8.458], [0.456, 0.456, 8.503], [0.456, 4.831, 8.503], [0.456, 9.207, 8.503], [0.456, 13.583, 8.503], [0.456, 17.958, 8.503], [3.918, 2.645, 9.776], [3.918, 7.019, 9.784], [3.928, 11.394, 9.773], [3.917, 15.777, 9.771], [3.926, 20.145, 9.792], [1.771, 1.769, 9.837], [1.767, 6.149, 9.839], [1.782, 10.517, 9.83], [1.77, 14.901, 9.821], [1.776, 19.273, 9.845], [3.993, 0.403, 10.653], [3.962, 4.772, 10.651], [3.992, 9.147, 10.65], [3.984, 13.528, 10.649], [3.98, 17.916, 10.66], [1.715, 3.901, 10.668], [1.749, 8.28, 10.68], [1.737, 12.662, 10.658], [1.727, 17.032, 10.682], [1.749, 21.402, 10.684], [2.665, 1.734, 11.929], [2.65, 6.11, 11.937], [2.675, 10.499, 11.933], [2.64, 14.852, 11.921], [2.661, 19.232, 11.961], [0.423, 2.571, 12.152], [0.435, 6.943, 12.15], [0.445, 11.325, 12.064], [0.372, 15.702, 12.033], [0.461, 20.066, 12.158], [2.647, 3.938, 12.772], [2.737, 8.334, 12.778], [2.697, 12.7, 12.753], [2.684, 17.069, 12.789], [2.737, 21.452, 12.782], [0.548, 0.392, 12.821], [0.479, 4.755, 12.817], [0.541, 9.147, 12.812], [0.522, 13.539, 12.851], [0.478, 17.87, 12.886], [5.373, 30.481, 15.345], [4.329, 26.634, 15.322], [5.509, 22.713, 15.295], [3.901, 18.933, 15.231], [5.652, 15.581, 14.782], [4.902, 33.894, 15.036], [3.166, 31.588, 17.181], [6.511, 28.01, 16.906], [3.348, 24.154, 16.835], [6.026, 20.237, 16.993], [3.547, 16.44, 16.958], [7.078, 34.754, 16.96], [5.903, 32.648, 19.75], [3.716, 29.002, 19.75], [5.903, 25.356, 19.75], [3.716, 21.709, 19.75], [5.903, 18.063, 19.75], [3.716, 14.416, 19.75], [5.903, 30.217, 21.363], [3.716, 26.571, 21.363], [5.903, 22.925, 21.363], [3.716, 19.278, 21.363], [5.903, 15.632, 21.363], [3.716, 33.864, 21.363], [3.716, 31.433, 23.761], [5.903, 27.786, 23.761], [3.716, 24.14, 23.761], [5.903, 20.494, 23.761], [3.716, 16.847, 23.761], [5.903, 35.079, 23.761], [5.903, 32.648, 25.374], [3.716, 29.002, 25.374], [5.903, 25.356, 25.374], [3.716, 21.709, 25.374], [5.903, 18.063, 25.374], [3.716, 14.416, 25.374]]}, "work_of_adhesion_is_capped": "The calculated work to part is larger than the metal's own work of cohesion, so the work of adhesion is the latter. The work to part is the interface's, and a margin of under about 0.1 J/m² doesn't settle which would break first.", "notes_on_the_results": {"known_limit": "The work to part is the strained film's, while the metal's surface energy is the unstrained one. The contact angle, the cap on the work of adhesion and any interface energy therefore mix the two, and may be biased where the strain changes the film's area by over 5%, as it does in this cell. The size of that bias wasn't calculated. ", "warnings": ["The first layer's atoms have moved sideways against one another by 0.6 Å in rms, so that layer has turned or rearranged under the rest of the film, and the results are for that structure. In PET-MAD this placing takes 0.62 J/m² to part, against a median of 0.66 for all 16."]}, "run_times": ["search of a film's placings with PET-MAD (116 atoms): 129 s on 16 vCPUs (AMD EPYC).", "r²SCAN+rVV10 relaxation of a slab, 5 runs (36 to 116 atoms): 48 to 1,230 s each on 16 vCPUs (AMD EPYC, Intel Xeon)."]}